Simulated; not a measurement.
{"property": "adsorption energy", "adsorbate": "CF2", "adsorbate_name": "difluorocarbene", "adsorbate_formula": "CF2", "surface": "bare amorphous HfO₂", "series": ["Adsorption of CF2 on bare HfO₂, changing its form and face", "Adsorption of CF2 on amorphous HfO₂, changing how the surface is ended"], "definition": "The energy of the slab with one adsorbate, less those of the relaxed clean slab and the free adsorbate, so that a negative one means binding. It has no zero-point, thermal or spin–orbit term.", "method": "Plane-wave PAW DFT, with a dipole correction and Gaussian smearing of 0.01 eV, extrapolated to none. r²SCAN+rVV10 relaxed the slabs at a cutoff of 570 eV with the Γ point. rev-vdW-DF2, RPBE-D3, HSE06-D3 and ωB97M-V are self-consistent single points on those structures, at 510 eV (570 for ωB97M-V). D3 is the dftd3 library's, with zero damping for RPBE and Becke–Johnson damping for HSE06. The free adsorbate is in a box, at Γ. The DFT code's cutoffs are the middle of a smooth edge, and its single points have its search for lower electronic states. The slab's runs have no spin, and that with the adsorbate was tested for a magnetic state.", "slab": "The slab was cut from a glass that the learned potential PET-MAD-S 1.6 quenched from the melt, and that r²SCAN+rVV10 relaxed to zero stress. Its lower part is held, and carries three split water molecules. That potential placed the water, and annealed the slab, and r²SCAN+rVV10 then chose among several forms. Its cell has 59 O, 28 Hf and 6 H, and one adsorbate on one side, which is 0.84 per nm².", "search": "The learned potential PET-MAD with D3 proposed poses from 80 starts and 24 further moves, and a second search proposed other sites for a product. DFT took a few steps in 11 trials, and went on to relax 2. The search was for the whole molecule, and didn't look for its reactions, whose products may lie much lower. Starts were put in contact, so a barrier may lie between the gas and a structure here.", "known_errors": "Against 25 measured energies of small molecules on bare MgO, TiO₂ and ZnO, r²SCAN+rVV10 passed our check. It missed them by 0.12 eV on average (20% of their mean), always binding too strongly, and changes between like cases by 0.08 eV (23%). The other methods' errors in the energies were 9% in rev-vdW-DF2, 17% in RPBE-D3, 24% in HSE06-D3 and 19% in ωB97M-V. None of those adsorbates had F, so this case counts as unchecked. In 76 adsorptions of molecules on silicon and, less often, its oxide and nitride, mostly weak ones, the mean differences from our values corrected to CCSD(T) were 8% (0.05 eV) for r²SCAN+rVV10, 10% for rev-vdW-DF2, 12% for ωB97M-V, 15% for RPBE-D3 and 17% for HSE06-D3. In 70 random cases, two searches that were at least as thorough as this one differed by over 0.05 eV in five (by up to 1.2 eV, or about 50%), and in a sixth only one of them found a minimum with the molecule whole. So a lower structure is missed in a few per cent or more. In 25 cases, 1.3 to 2 times the area moved the energy by 0.02 eV on average (1%), and 0.19 at most. In 27 cases on nine crystalline faces, a slab half as thick again moved it by 0.01 eV on average (1%) and 0.08 at most, but on rutile TiO₂(110) the thickness moved it by up to 0.3 eV (12%). ", "notes": ["This is one patch of 1.2 nm² of one glass, whose sites differ from each other and from other patches'."], "adsorption_energy_eV": {"r²SCAN+rVV10": -2.27, "rev-vdW-DF2": -1.99, "RPBE-D3": -1.66, "HSE06-D3": -2.23, "ωB97M-V": -2.12}, "agreement": "The 5 functionals agree on the sign. They span 0.61 eV, or 27% of r²SCAN+rVV10's value.", "lower_product_from_another_start": {"about": "So in r²SCAN+rVV10 the whole adsorbate is at best metastable. The barrier to this wasn't calculated and may be high, and other products may lie lower.", "binding": "It is split into CF (bonded to the surface's Hf and O) and F (bonded to the surface's Hf). Within the adsorbate 1 C–F bond opened. Within the slab 1 Hf–O bond opened.", "energy_from_the_same_zero_eV": {"r²SCAN+rVV10": -4.06, "rev-vdW-DF2": -3.7, "RPBE-D3": -3.33, "HSE06-D3": -4.02, "ωB97M-V": -3.94}}, "in_r²SCAN+rVV10": {"geometry": {"about": "A bond here is a distance within 0.4 Å of the sum of two covalent radii, or 0.3 Å with H.", "binding": "Its C is bonded to 1 Hf and 1 O of the surface.", "bonds_to_the_surface": {"adsorbate C (which had bonds to 2 F) to surface Hf (which had bonds to 6 O)": {"ang": [2.4], "bond_index_ICOBI": [0.56]}, "adsorbate C (which had bonds to 2 F) to surface O (which had bonds to 2 Hf)": {"ang": [1.44], "bond_index_ICOBI": [0.91]}}, "height_of_its_lowest_C_over_the_outermost_O_ang": 0.12, "its_most_changed_bonds_free_and_adsorbed_ang": {"C–F": [[1.305, 1.387], [1.305, 1.37]]}, "angles_free_and_adsorbed_deg": {"at its bonded C": [[104.5], [104.2]]}, "largest_move_in_the_slab_but_for_H_ang": {"O": 0.32}, "shortest_distance_to_its_periodic_images_ang": 8.72}, "parts_of_the_energy_eV": {"straining_the_slab": 0.74, "straining_the_adsorbate": 0.21, "joining_the_two_in_those_shapes": -3.22}, "rVV10's_term_within_the_whole_eV": -0.21, "bader_charges_e": {"net_on_the_adsorbate's_atoms": -0.15, "at_its_closest_bonds_before_and_after": {"surface Hf (which had bonds to 6 O)": [2.65, 2.61], "adsorbate C (which had bonds to 2 F)": [1.37, 1.22], "surface O (which had bonds to 2 Hf)": [-1.3, -1.24]}}, "dipole_of_the_free_adsorbate_debye": 0.68, "shift_of_the_vacuum_level_on_adsorption_eV": 0.31, "vibrations": {"about": "Harmonic and unscaled. The slab is fixed but for atoms bonded to the adsorbate (unless 6.5 or more times as heavy as their partner), so some modes are partly the slab's. The zero-point change is with all of it fixed. The adsorbed list has only modes with over 12% of their kinetic energy on the adsorbate. Modes against the surface are rough, and those under 100 cm⁻¹ aren't listed.", "free_per_cm": [1214, 1086, 669], "adsorbed_per_cm": [1097, 962, 841, 724, 579, 532, 345, 253, 216, 167, 138], "change_of_zero_point_energy_on_adsorption_eV": 0.1}, "structure": {"about": "In Å, from the slab's nearest atom, with z along the outward normal.", "cell_ang": [[11.045, 0.0, 0.0], [-0.301, 10.819, 0.0], [0.0, 0.0, 28.0]], "adsorbate": ["C -1.42 0.25 0.12", "F -1.88 -0.69 1.00", "F -1.48 1.44 0.83"], "nearest_atoms_of_the_slab": ["O 0.00 0.00 0.00", "Hf -2.45 0.27 -2.05", "O -0.56 0.04 -2.59", "Hf 0.74 1.38 -1.48", "O -0.80 2.58 -1.79", "O -3.40 2.06 -1.42", "O -0.91 -3.13 -0.55", "Hf 0.56 -1.87 -0.92", "O -2.82 -1.74 -2.09", "Hf -2.35 3.87 -1.91"]}}, "orbital_levels_from_the_vacuum_eV": {"about": "A thin slab's edges differ from a thick crystal's, and may be those of either face. An empty level within 1.2 eV of the vacuum is left out.", "r²SCAN+rVV10": {"clean_slab_over_the_whole_zone": {"highest_filled": -7.07, "lowest_empty": -2.8}, "free_adsorbate": {"highest_filled": -7.59, "lowest_empty": -3.33}, "with_the_adsorbate_on_the_mesh": {"highest_filled": -6.73, "lowest_empty": -3.09, "shares_of_those_on_the_adsorbate": [0.62, 0.01]}}, "HSE06": {"clean_slab_over_the_whole_zone": {"highest_filled": -7.76, "lowest_empty": -2.43}, "free_adsorbate": {"highest_filled": -8.5, "lowest_empty": -2.8}, "with_the_adsorbate_on_the_mesh": {"highest_filled": -7.44, "lowest_empty": -2.72, "shares_of_those_on_the_adsorbate": [0.62, 0.01]}}}, "runs_below": "They are those on the slab with its adsorbate, and any that ran out of memory. The references' had like inputs, and are left out with their warnings. The first steps were stopped after six on purpose, which the DFT code can call a failure.", "run_times": ["search for poses with the learned potential PET-MAD-S 1.6.0 and D3 (96 atoms): 580 s on 16 vCPUs (Intel Xeon).", "r²SCAN+rVV10 first steps from several poses in the DFT code, 4 runs (96 atoms): 81 to 783 s each on 8 vCPUs (AMD EPYC, Intel Xeon).", "r²SCAN+rVV10 relaxation (96 atoms): 155 s on 8 vCPUs (Intel Xeon).", "relaxations with a learned potential, and not DFT (96 atoms): 32 s on one shared H100.", "r²SCAN+rVV10 forces at displaced structures, for vibrations, in the DFT code (96 atoms): 583 s on 8 vCPUs (AMD EPYC).", "r²SCAN+rVV10 single point, 2 runs (96 atoms): 321 to 372 s each on 8 vCPUs (AMD EPYC, Intel Xeon).", "rev-vdW-DF2 and RPBE single points, 2 runs (96 atoms): 70 to 109 s each on 8 vCPUs (Intel Xeon).", "HSE06 single point, 2 runs (96 atoms): 589 to 1,148 s each on 8 vCPUs (AMD EPYC, Intel Xeon).", "ωB97M-V single point (96 atoms): 1,444 s on 8 vCPUs (AMD EPYC).", "run in the DFT code that needed more memory: 1,728 s on 8 vCPUs (Intel Xeon).", "ωB97M-V single point (96 atoms): 2,084 s on 16 vCPUs (Intel Xeon)."]}